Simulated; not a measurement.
{"formula": "VMnP2", "space_group": "Pmc2_1", "property": "altermagnetism and spin splitting", "method": {"name": "r²SCAN", "program": "dft", "known_error": "Its classing of a given order agreed with a second analysis for all 137 antiferromagnets in our tests, so it is as sure as the calculated order and structure."}, "notes": ["These values belong to the calculated collinear order, which may well not be the real one, and another order would have others.", "The remaining notes are on the crystal's structure and ground state.", "r²SCAN can give a metal moments that are too large, or that the real one lacks, and can choose the wrong order."], "caution": "The crystal's structure or ground state is in some doubt; see the notes after the results.", "structure": {"cell": {"a": 3.326, "b": 5.979, "c": 5.575}, "sites": [["V", "2a", 0, 0.0351, 0], ["Mn", "2b", 0.5, 0.4621, 0.0074], ["P", "2a", 0, 0.3332, 0.2884], ["P", "2b", 0.5, 0.1744, 0.7208]], "relaxed_in": "r²SCAN", "starting_structure": "a calculated one from the Materials Project"}, "values": {"is_altermagnet": false, "largest_spin_moment_within_a_sphere_μB": 2.89, "best_other_order_less_best_altermagnet_meV_per_magnetic_atom": -42}, "ground_state": {"method": "r²SCAN", "program": "dft", "energy_above_hull_meV_per_atom": 20, "magnetic_order": "antiferromagnetic", "kind_of_order_is_decided_in_this_method": false}, "notes_on_the_results": {"notes": ["In the calculated order, spins are opposed in half of the V–V pairs at 2.82 Å and in half of the Mn–Mn pairs at 2.82 Å. The real crystal's pattern can be another.", "It isn't an altermagnet, since a translation takes one spin's atoms to the other's, which makes the two spins' bands the same at every k-point. Of the orders that were searched, the best altermagnet lies 42 meV per V or Mn atom higher. That compares the best order of each sort on the structure and k-points of the search's rougher runs, and so leaves out what each gains by relaxing.", "The remaining notes are on the crystal's structure and ground state.", "The magnetic order is undecided, since the lowest states are too close to rank with confidence.", "In its magnetic order, a distortion shifts atoms by up to 0.02 Å, which is averaged out in the structure that is given."]}}